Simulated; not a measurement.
{"formula": "CaY2Au3", "space_group": "P4/mmm", "property": "optical response and colour of a metal", "method": {"name": "r²SCAN", "program": "dft", "known_error": "In our tests on 21 metals, its reflectance near 633 nm missed the measured one by 4 percentage points in the median, but by 19 to 28 in copper, TiN and AuAl₂, and in an earlier test by 38 in VN."}, "notes": ["The spectrum is that of independent particles, without local fields or spin–orbit coupling. The free electrons' damping isn't calculated, but taken as 0.1 eV. The transitions between bands are smeared by 0.1 eV, and their lifetimes, which would smooth peaks and dips, are left out.", "A reflectance is a flat surface's at normal incidence, and the colour is that of its mirror reflection in daylight. They and ε are means over polarisations. The film is free-standing and has that mean ε, and the sunlight is AM1.5G. The sphere is far smaller than the wavelength, and a value for a range is a mean over photon energy. The dip is the lowest clear local minimum from 390 to 750 nm, and its place is only rough.", "r²SCAN puts the filled d bands of Au too high, so any transitions from them begin too low, in a true metal by some tenths of an eV.", "The lowest plasmon is taken as the first energy at which ε₁ rises through zero with an ε₂ under 2, or under 5 if that zero is sharp. The strongest peak of energy loss can lie far higher. Over 8 eV ε₁ often grazes zero, so the plasmon can be many eV wide, and another zero could have counted. Its energy hasn't been tested against measurement."], "values": {"unscreened_plasma_energy_of_free_electrons_eV": 5.31, "least_unscreened_plasma_energy_over_polarisations_eV": 4.72, "polarisation_of_plasmon_and_onset": "across c", "lowest_plasmon_eV": 11.05, "interband_onset_eV": null, "reflectance_percent": {"450 nm": 28, "550 nm": 43, "633 nm": 62, "650 nm": 65}, "permittivity_at_633_nm": {"ε1": -5.6, "ε2": 5.2}, "dip_in_reflectance": {"wavelength_nm": 460, "reflectance_percent": 28}, "interband_ε2": {"0.5 eV": 62, "0.75 eV": 36, "1 eV": 19, "1.25 eV": 10, "1.5 eV": 7.3, "2 eV": 4.8, "3 eV": 7.0, "5 eV": 6.2}, "plasmonic_quality_−ε1/ε2_at_633_nm": 1.1, "colour_CIELAB": {"L*": 73, "a*": 11, "b*": 20, "C*": 23}, "sunlight_absorbed_by_an_opaque_piece_percent": 35, "daylight_through_a_10_nm_film_percent": 59, "width_of_hyperbolic_range_eV": 0.0, "absorption_of_a_small_sphere_in_water_um2_per_um3": {"400 to 700 nm": 34, "700 to 1350 nm": 5.4}, "mean_interband_ε2_from_800_to_2500_nm": 23}, "structure": {"cell": {"a": 3.583, "c": 10.879}, "sites": [["Ca", "1a", 0, 0, 0], ["Y", "2g", 0, 0, 0.3329], ["Au", "1d", 0.5, 0.5, 0.5], ["Au", "2h", 0.5, 0.5, 0.1815]], "relaxed_in": "r²SCAN", "starting_structure": "a calculated one from the Alexandria database"}, "ground_state": {"method": "r²SCAN", "program": "dft", "energy_above_hull_meV_per_atom": 33, "magnetic_order": "none"}, "notes_on_the_results": {"notes": ["The free electrons' plasma energy is 5.31 eV (5.6 across c and 4.7 along c). The plasmon is given for light polarised across c, where the crystal conducts best. That polarisation's ε₁ first rises through zero at 2.54 eV, but with an ε₂ of 5.5 that is too damped to count as a plasmon. The lowest zero that is sharp, or has little loss, is the plasmon at 11.05 eV.", "Up to 8 eV, the mean ε₂ of the transitions between bands has a local peak of 7.5 at 3.4 eV. For light polarised across c, the ε₂ of the transitions between bands is already over 1 at 0.3 eV, the lowest energy that is looked at, so no onset is given. A clear window, in which it stays under 1 just above the plasmon, is looked for only where the plasmon lies under 5 eV.", "Between 0.5 and 5 eV, a small sphere of it in water absorbs with its most prominent peak at 2.18 eV, where its cross-section for each volume is 46 μm² per μm³ and ε is −3.1 + 4.6i for the polarisation that absorbs most. By 5 eV that cross-section has risen further, to 58. The sphere's plasmon needs ε₁ near −3.5 and a small ε₂.", "From 6.33 eV to 6.55 eV, ε₁ is negative for one polarisation and positive for another, and that is the widest of several such stretches. But to count as hyperbolic it has to be larger in size than ε₂ in both, and no such range is 0.05 eV wide. Within that stretch it comes nearest at 6.43 eV, where ε is −0.93 + 6.4i across c and 0.87 + 6.3i along c."]}, "run_times": {"this_property": ["r²SCAN single point with independent-particle optics (6 atoms, 432 k-points, 102 bands, k·p interpolation between the k-points): 99 s on 4 vCPUs (AMD EPYC)."]}}